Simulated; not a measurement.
{"formula": "MnCr2Te4", "space_group": "Fdd2", "property": "relaxed structure and formation energy", "method": {"name": "r²SCAN", "program": "dft", "known_error": "On magnetic metals in our tests, it missed measured formation enthalpies by 0.08 eV per atom and volumes by 2% on average. Its competing phases and elements may have used any of our builds. Put on one zero, their energies agreed within 0.13 meV per atom in nine of ten, but about one magnetic run in fifty ended in another state."}, "notes": ["A learned potential took the relaxation's first steps, and DFT finished it. No distortion of lower symmetry was looked for, except any that an order of spins or orbitals brings, so the crystal may be unstable against one.", "The values with spin–orbit coupling rest on a further run, with no atom moved and the spins started along c. All the others leave it out.", "The hull is built from a list of measured and predicted phases of these elements, in the same method. Most of those were relaxed by a learned potential and then loosely by DFT, which in a few left the potential's cell as it was.", "In our tests the cohesive energies of 22 transition metals missed by 0.4 eV per atom on average, and a compound carries its elements' errors in proportion.", "The states at the Fermi level are averaged over about 0.1 eV.", "A label such as Te1 counts that element's sites, in the structure's order.", "r²SCAN can give a metal moments that are too large, or that the real one lacks, and can choose the wrong order."], "caution": "Some of these results are doubtful; see the notes after them.", "values": {"formation_energy_eV_per_atom": -0.435, "energy_above_hull_meV_per_atom": 78, "cohesive_energy_eV_per_atom": 3.19, "band_gap_eV": 0.0, "states_at_fermi_level_per_eV_per_atom": 0.37, "unenhanced_sommerfeld_coefficient_mJ_per_K2_per_mol_of_atoms": 0.87, "density_g_per_cm3": 6.22, "volume_Å3_per_atom": 25.54, "magnetic_order": "ferromagnetic", "kind_of_order_is_decided_in_this_method": true, "net_moment_μB_per_formula_unit": 11.0, "formation_energy_with_spin_orbit_eV_per_atom": -0.429, "band_gap_with_spin_orbit_eV": 0.0, "states_at_fermi_level_with_spin_orbit_per_eV_per_atom": 0.38, "dimensions_of_bonding": 3, "is_polar": true, "nearest_neighbours_Å": {"Cr–Te": 2.74, "Mn–Te": 2.76}, "neighbours": {"Mn": "6 Te (2 at 2.76, 2 at 2.80 and 2 at 2.92 Å) [MnTe₆ octahedron, angles 84 to 94°]", "Cr": "6 Te at 2.74 to 2.96 Å [CrTe₆ octahedron, angles 85 to 97°]", "Te1": "3 Cr (2 at 2.74 and 1 at 2.77 Å) and 1 Mn at 2.76 Å", "Te2": "2 Mn at 2.80 and 2.92 Å and 3 Cr (1 at 2.81, 1 at 2.85 and 1 at 2.96 Å)"}, "shortest_distances_of_other_pairs_Å": {"Mn–Cr": 3.27}, "lowest_mixture_of_other_formulas": [{"formula": "Cr2Te3", "space_group": "P-31c", "share_of_atoms": 0.714, "formation_energy_eV_per_atom": -0.459, "structure_is_from": "the Materials Project"}, {"formula": "MnTe", "space_group": "P4/nmm", "share_of_atoms": 0.286, "formation_energy_eV_per_atom": -0.607, "structure_is_from": "our own calculations"}], "energy_above_that_mixture_meV_per_atom": 66}, "structure": {"cell": {"a": 12.509, "b": 13.926, "c": 8.209}, "sites": [["Mn", "8a", 0, 0, 0], ["Cr", "16b", 0.0112, 0.2438, 0.768], ["Te", "16b", 0.1157, 0.3308, 0.022], ["Te", "16b", 0.1253, 0.0829, 0.265]], "relaxed_in": "r²SCAN", "before_relaxation": {"source": "a calculated one from the Alexandria database", "space_group": "Fdd2", "cell": {"a": 12.151, "b": 13.928, "c": 8.204}, "sites": [["Mn", "8a", 0, 0, 0], ["Cr", "16b", 0.0086, 0.2437, 0.765], ["Te", "16b", 0.1186, 0.3301, 0.0172], ["Te", "16b", 0.123, 0.0831, 0.2637]]}}, "notes_on_the_results": {"notes": ["Through its 6 Te, Mn shares faces with 2 Cr, edges with 4 Cr, and corners with 4 Mn (Mn–Te–Mn 126°) and 4 Cr. Through its 6 Te, Cr shares a face with 1 Mn, edges with 2 Mn and 2 Cr, and corners with 2 Mn and 8 Cr (Cr–Te–Cr 129 to 131°).", "The formation energy is relative to antiferromagnetic δ-Mn (lower in r²SCAN than its usual form), antiferromagnetic bcc Cr and trigonal Te.", "The crystal lies 78 meV per atom above another structure of this formula, one built by analogy with a form of MnCr₂S₄, in space group Fd-3m. That structure has a formation energy of −0.512 eV per atom and 27.4 Å³ per atom, and is listed with 14 atoms in its primitive cell. On its own mesh of k-points, that structure's gap is zero in r²SCAN (a full calculation may find another magnetic order, and a gap that differs by about 1 eV).", "The MnTe in the mixture lies 49 meV per atom below its usual form, which is in space group P6_3/mmc (COD 1537607)."]}, "run_times": {"relaxation_and_ground_state": ["The learned potential PET-OMat, first guess at the structure, which DFT may not use (14 atoms): 8 s on 4 vCPUs (AMD EPYC).", "r²SCAN single point (14 atoms, 32 k-points, spin-polarised): 46 s on 4 vCPUs (Intel Xeon).", "r²SCAN single point, 13 runs (spin-polarised): from 8 s (14 atoms, 96 k-points, light settings) to 61 s (14 atoms, 256 k-points) on 16 vCPUs, summing to 6.5 min.", "r²SCAN relaxation, 2 runs (14 atoms, 5×5×5 k-mesh, spin-polarised, 6 steps): 63 to 71 s each on 16 vCPUs (Intel Xeon).", "r²SCAN single point with band energies, 2 runs (14 atoms, 256 k-points, spin-polarised): 51 s (bands at 8 k-points) and 1.9 min (bands at 114 k-points) on 16 vCPUs (Intel Xeon).", "r²SCAN single point with density of states (14 atoms, 63 k-points, 504-point k-mesh for the density of states, spin-polarised): 57 s on 16 vCPUs (Intel Xeon).", "r²SCAN+SOC single point with density of states (14 atoms, 63 k-points, 504-point k-mesh for the density of states): 2.2 min on 16 vCPUs (Intel Xeon).", "Together these used 4.0 vCPU-hours."]}}